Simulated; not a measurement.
{"property": "adsorption energy", "adsorbate": "SiMe3(NMe2)", "adsorbate_name": "(dimethylamino)trimethylsilane", "adsorbate_formula": "C5H15NSi", "surface": "bare rutile TiO₂(110)", "series": ["Adsorption of trimethylsilyl compounds, Me3SiX, on bare rutile TiO₂(110), changing the group X", "Adsorption of SiMe3(NMe2) on the bare (110) faces of rutile oxides, changing the metal", "Adsorption of SiMe3(NMe2) on bare TiO₂ and SrTiO₃, changing the form and face", "Adsorption of SiMe3(NMe2) on rutile TiO₂(110), changing how the surface is ended"], "definition": "The energy of the slab with one adsorbate, less those of the relaxed clean slab and the free adsorbate, so that a negative one means binding. It has no zero-point, thermal or spin–orbit term.", "method": "Plane-wave PAW DFT, with a dipole correction and Gaussian smearing of 0.01 eV, extrapolated to none. r²SCAN+rVV10 relaxed the slabs at a cutoff of 570 eV with a shifted 2×2 mesh. rev-vdW-DF2, RPBE-D3, HSE06-D3 and ωB97M-V are self-consistent single points on those structures, at 510 eV (570 for ωB97M-V). D3 is the dftd3 library's, with zero damping for RPBE and Becke–Johnson damping for HSE06. The free adsorbate is in a box, at Γ, relaxed from a conformer that the learned potential OrbMol chose. The DFT code's cutoffs are the middle of a smooth edge, and its single points have its search for lower electronic states. The slab's runs have no spin, and that with the adsorbate was tested for a magnetic state.", "slab": "The slab was cut from the bulk crystal, with 3 trilayers, of which the lowest is held. Its back has split water, which stands in for the crystal below. Its cell has 78 O, 12 H and 36 Ti, and one adsorbate on one side, which is 0.87 per nm².", "search": "The learned potential PET-MAD with D3 and another learned potential proposed poses from 240 starts and 48 further moves. DFT took a few steps in 10 trials, and went on to relax 3. The search was for the whole molecule, and didn't look for its reactions, whose products may lie much lower. Starts were put in contact, so a barrier may lie between the gas and a structure here.", "known_errors": "Against 25 measured energies of small molecules on bare MgO, TiO₂ and ZnO, r²SCAN+rVV10 passed our check. It missed them by 0.12 eV on average (20% of their mean), always binding too strongly, and changes between like cases by 0.08 eV (23%). The other methods' errors in the energies were 9% in rev-vdW-DF2, 17% in RPBE-D3, 24% in HSE06-D3 and 19% in ωB97M-V. None of those adsorbates had Si, so this case counts as unchecked. In 76 adsorptions of molecules on silicon and, less often, its oxide and nitride, mostly weak ones, the mean differences from our values corrected to CCSD(T) were 8% (0.05 eV) for r²SCAN+rVV10, 10% for rev-vdW-DF2, 12% for ωB97M-V, 15% for RPBE-D3 and 17% for HSE06-D3. In 70 random cases, two searches that were at least as thorough as this one differed by over 0.05 eV in five (by up to 1.2 eV, or about 50%), and in a sixth only one of them found a minimum with the molecule whole. So a lower structure is missed in a few per cent or more. In 25 cases, 1.3 to 2 times the area moved the energy by 0.02 eV on average (1%), and 0.19 at most. In 27 cases on nine crystalline faces, a slab half as thick again moved it by 0.01 eV on average (1%) and 0.08 at most, but on rutile TiO₂(110) the thickness moved it by up to 0.3 eV (12%).", "notes": ["Binding on this face swings with the number of layers. On the bare slab, split water is bound about 0.1 eV (8%) more strongly than the mean for six and seven layers, and NH₃ within 2% of it. The slab's highest filled level lies in its lower half, about 0.3 eV inside the upper half's gap."], "adsorption_energy_eV": {"r²SCAN+rVV10": -1.17, "rev-vdW-DF2": -0.92, "RPBE-D3": -1.11, "HSE06-D3": -1.31, "ωB97M-V": -1.26}, "agreement": "The 5 functionals agree on the sign. They span 0.39 eV, or 33% of r²SCAN+rVV10's value.", "log10_of_the_desorption_rate_per_s": {"about": "Only an estimate, which takes the binding energy for the barrier. Its prefactor of 1e16 per second is assumed, and could be off by two or three powers of ten. Each 0.1 eV of error in the energy is about another, and r²SCAN+rVV10 mostly binds too strongly, so the true rate is probably higher, and may lie outside the range. A reaction may come first.", "150 °C": {"r²SCAN+rVV10": 2, "range_over_the_functionals": [0, 5]}, "300 °C": {"r²SCAN+rVV10": 6, "range_over_the_functionals": [4, 8]}}, "in_r²SCAN+rVV10": {"geometry": {"about": "A bond here is a distance within 0.4 Å of the sum of two covalent radii, or 0.3 Å with H.", "binding": "Its N is bonded to 1 Ti of the surface.", "bonds_to_the_surface": {"adsorbate N (which had bonds to 2 C and 1 Si) to surface Ti (which had bonds to 5 O)": {"ang": [2.62], "bond_index_ICOBI": [0.27]}}, "height_of_its_lowest_N_over_the_outermost_O_ang": 1.43, "its_most_changed_bonds_free_and_adsorbed_ang": {"Si–N": [[1.735, 1.825]], "C–N": [[1.449, 1.485], [1.449, 1.48]], "Si–C": [[1.869, 1.856], [1.877, 1.873], [1.869, 1.866]]}, "angles_free_and_adsorbed_deg": {"at its bonded N": [[111.6, 120.0, 120.1], [105.9, 106.8, 109.1]]}, "largest_move_in_the_slab_but_for_H_ang": {"Ti": 0.23}, "shortest_distance_to_its_periodic_images_ang": 5.9}, "parts_of_the_energy_eV": {"straining_the_slab": 0.43, "straining_the_adsorbate": 0.37, "between_its_periodic_images_without_the_slab": 0.0, "joining_the_two_in_those_shapes": -1.97}, "rVV10's_term_within_the_whole_eV": -0.63, "bader_charges_e": {"net_on_the_adsorbate's_atoms": 0.13, "at_its_closest_bonds_before_and_after": {"adsorbate N (which had bonds to 2 C and 1 Si)": [-1.51, -1.45], "surface Ti (which had bonds to 5 O)": [2.33, 2.35]}}, "dipole_of_the_free_adsorbate_debye": 0.21, "shift_of_the_vacuum_level_on_adsorption_eV": -0.97, "other_relaxed_structures": [{"binding": "It is split into C4H12NSi (bonded to the surface's O and Ti) and CH3O (with O from the slab, with no bond to the surface). Within the adsorbate 1 Si–C bond opened. Within the slab 2 Ti–O bonds opened.", "moment_muB": 1.0, "energy_from_the_same_zero_eV": -0.43}], "structure": {"about": "In Å, from the slab's nearest atom, with z along the outward normal.", "cell_ang": [[10.972, 0.0, 0.0], [3.312, 10.46, 0.0], [0.0, 0.0, 31.0]], "adsorbate": ["Si 3.35 -2.41 2.43", "C 4.43 -3.88 2.80", "H 4.70 -4.46 1.93", "H 5.35 -3.50 3.25", "H 3.95 -4.54 3.53", "C 4.29 -1.06 1.55", "H 4.90 -0.51 2.27", "H 3.63 -0.33 1.08", "H 5.00 -1.53 0.86", "C 2.80 -1.73 4.09", "H 2.29 -0.77 4.02", "H 3.70 -1.58 4.69", "H 2.16 -2.42 4.64", "C 1.47 -4.25 1.83", "N 1.88 -2.88 1.45", "C 0.77 -1.99 1.89", "H 2.22 -4.98 1.54", "H 0.53 -4.51 1.33", "H 1.28 -4.33 2.91", "H 1.03 -0.95 1.74", "H 0.54 -2.16 2.95", "H -0.13 -2.21 1.32"], "nearest_atoms_of_the_slab": ["O 0.00 0.00 0.00", "O 3.88 -5.30 0.01", "O 0.03 -2.57 -1.04", "O 6.26 -1.04 -1.11", "Ti 4.33 -0.91 -1.36", "O 2.41 -0.82 -1.05", "O 6.24 -3.54 0.04", "O 2.43 1.67 0.04", "O 3.89 -2.79 -1.09", "O -2.34 -1.79 0.04", "Ti 1.98 -2.71 -1.16", "O 1.48 -4.57 -1.11", "O 1.50 -7.04 0.04", "O 4.82 0.93 -1.07", "Ti -0.42 -4.41 -1.40", "Ti -1.16 -0.92 -1.06", "Ti 2.69 -6.19 -1.06", "Ti 5.08 -4.43 -1.06", "O -0.89 -6.28 -1.06", "Ti 7.45 -2.68 -1.03", "Ti 1.23 0.82 -1.05", "Ti 3.61 2.56 -1.02", "Ti 6.72 0.80 -1.42", "O -2.33 -4.31 -1.05", "O 6.26 -6.06 -1.06"]}}, "orbital_levels_from_the_vacuum_eV": {"about": "A thin slab's edges differ from a thick crystal's, and may be those of either face. An empty level within 1.2 eV of the vacuum is left out.", "r²SCAN+rVV10": {"clean_slab_over_the_whole_zone": {"highest_filled": -7.53, "lowest_empty": -5.3}, "free_adsorbate": {"highest_filled": -4.97}, "clean_slab_on_the_mesh": {"highest_filled": -7.59, "lowest_empty": -5.22}, "with_the_adsorbate_on_the_mesh": {"highest_filled": -6.57, "lowest_empty": -4.21, "shares_of_those_on_the_adsorbate": [0.83, 0.0]}}, "HSE06": {"clean_slab_over_the_whole_zone": {"highest_filled": -8.26, "lowest_empty": -4.88}, "free_adsorbate": {"highest_filled": -5.67}, "clean_slab_on_the_mesh": {"highest_filled": -8.33, "lowest_empty": -4.82}, "with_the_adsorbate_on_the_mesh": {"highest_filled": -7.22, "lowest_empty": -3.83, "shares_of_those_on_the_adsorbate": [0.86, 0.0]}}}, "runs_below": "They are those on the slab with its adsorbate, and any that ran out of memory. The references' had like inputs, and are left out with their warnings. The first steps were stopped after six on purpose, which the DFT code can call a failure.", "run_times": ["relaxations with a learned potential, and not DFT (148 atoms): 51 s on one shared H100.", "search for poses with the learned potential PET-MAD-S 1.6.0 and D3 (148 atoms): 1,242 s on 16 vCPUs (Intel Xeon).", "r²SCAN+rVV10 first steps from several poses in the DFT code, 3 runs (148 atoms): 755 to 1,433 s each on 8 vCPUs (AMD EPYC).", "r²SCAN+rVV10 relaxation, 3 runs (148 atoms): 465 to 802 s each on 8 vCPUs (AMD EPYC).", "r²SCAN+rVV10 single point, 3 runs (148 atoms): 568 to 2,003 s each on 16 vCPUs (AMD EPYC).", "r²SCAN+rVV10 relaxation (148 atoms): 786 s on 16 vCPUs (AMD EPYC).", "rev-vdW-DF2 and RPBE single points (148 atoms): 176 s on 8 vCPUs (AMD EPYC).", "HSE06 single point (148 atoms): 29 s on one H200.", "ωB97M-V single point (148 atoms): 78 s on one H200."]}